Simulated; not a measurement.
{"formula": "ZrAl7", "space_group": "Fm-3m", "property": "orbital make-up of the electronic states", "method": {"name": "r²SCAN, with Löwdin's projections of the states", "program": "our DFT code", "known_error": "In our tests on 61 crystals, our DFT code and VASP agreed within 0.05 eV on a centre and 1 point on a share nine times in ten, but another choice of orbitals often changes a share by 10 to 60% of itself, and typically moves a centre by 0.1 eV, or by 0.3 for an early metal's d and 0.7 for a metal's p."}, "notes": ["Our DFT code projects the states on free atoms' orbitals, made orthogonal by Löwdin's method, and our own script averages over energy, so counts and shares are approximate.", "A shell's centre is the mean energy of the middle 80% of its filled states, over all its element's atoms, and its marks are the means around their 10% and 90% points. Its count includes its share of the bonds, so a formally empty shell has one too.", "Energies are from the Fermi level, and states are counted down to −17 eV. A shell may have gaps between its marks, so its centre is a mean and needn't be a level. Weight in a distant band can pull a mark far out, and the centre too.", "Densities of states are of both spins, and are converged to about 5%, except beside narrow peaks and in dips. Those at the Fermi level are averaged over about 0.1 eV, so beside a steep edge they take in its tail.", "The rest of the states lies in shells that aren't named, such as most elements' outer s, or in no orbital, as between the atoms. Most metals' empty p shells aren't projected on, so their neighbours' counts and shares take in part of that weight."], "structure": {"cell": {"a": 8.134}, "sites": [["Zr", "4a", 0, 0, 0], ["Al", "4b", 0.5, 0.5, 0.5], ["Al", "24d", 0, 0.25, 0.25]], "relaxed_in": "r²SCAN", "starting_structure": "a calculated one from the Alexandria database"}, "values": {"filled_shells": {"Zr 4d": {"electrons_per_atom": 3.5, "centre_eV": -2.53, "lower_mark_eV": -5.7, "upper_mark_eV": -0.4}, "Al 3p": {"electrons_per_atom": 2.0, "centre_eV": -4.15, "lower_mark_eV": -8.5, "upper_mark_eV": -0.8}}, "states_at_the_fermi_level_per_eV_per_atom": 0.54, "mean_states_per_eV_per_atom_in_ranges_from_the_fermi_level": {"−1.5 to 0 eV": 0.35, "−0.3 to 0 eV": 0.61, "0 to 0.3 eV": 0.49, "0 to 1.5 eV": 0.5}, "shares_at_the_fermi_level_percent": {"Al 3p": 51, "Zr 4d": 24, "the rest": 25}, "states_at_the_fermi_level_per_eV_per_atom_of_its_element": {"Zr 4d": 1.06, "Al 3p": 0.31}}, "ground_state": {"method": "r²SCAN", "program": "our DFT code", "energy_above_hull_meV_per_atom": 88, "magnetic_order": "none"}, "notes_on_the_results": {"notes": ["Within 1.5 eV of the Fermi level the density of states, per eV and atom and averaged over about 0.1 eV, is highest (0.78) at +0.80 eV. Within 1.5 eV of the Fermi level it is lowest (0.24) at −0.50 eV."]}, "run_times": {"this_property": ["Our DFT code, r²SCAN single point with density of states (8 atoms, 8×8×8 k-mesh, 14×14×14 k-mesh for the density of states): 10 s on 4 vCPUs (Intel Xeon)."]}}